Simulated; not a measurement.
{"formula": "Bi2S3", "space_group": "C2/m", "property": "band gap under pressure", "method": {"name": "r²SCAN+rVV10, from cells of slightly less and more volume with the shape and atoms relaxed, at 0 K", "program": "dft", "known_error": "In our tests of r²SCAN on nine mostly stiff crystals without moments, the gap's dE/d ln V was on average 1.0 eV from the measured one and its dE/dP 7 meV per GPa, though a soft crystal's error per GPa can be many times that."}, "notes": ["The remaining notes are on the crystal's structure and ground state.", "The ground state's two gaps alone don't show whether spin–orbit coupling has inverted the bands.", "Without spin–orbit coupling, the gap in r²SCAN+rVV10 of a compound of Pb, Bi or Po can be far wider than the real one, as it is in PbTe and Bi₂Te₃.", "With spin–orbit coupling a gap in r²SCAN+rVV10 is usually too narrow, unless the bands are inverted, so it needn't be nearer the real one than the gap without."], "caution": "Some of these results are doubtful; see the notes after them.", "values": {"gap_slope_with_pressure_meV_per_GPa": -26.2, "gap_slope_with_log_volume_eV": 1.38, "least_direct_gap_slope_with_log_volume_eV": 0.61, "hydrostatic_bulk_modulus_GPa": 52.6}, "measured": ["Measured on Bi2S3 (Pnma): bulk modulus 36.6 GPa (pressure-volume equation of state).", "Measured on Bi2S3 (Pnma): bulk modulus 36.6 GPa."], "structure": {"cell": {"a": 17.387, "b": 4.026, "c": 11.217, "beta": 95.25}, "sites": [["Bi", "4i", 0.1507, 0, 0.467], ["Bi", "4i", 0.1637, 0, 0.0784], ["Bi", "4i", 0.4804, 0, 0.202], ["S", "2a", 0, 0, 0], ["S", "4i", 0.0321, 0, 0.6459], ["S", "4i", 0.2947, 0, 0.3913], ["S", "4i", 0.3234, 0, 0.0865], ["S", "4i", 0.3633, 0, 0.7447]], "relaxed_in": "r²SCAN+rVV10", "starting_structure": "a calculated one from the Alexandria database"}, "ground_state": {"method": "r²SCAN+rVV10", "program": "dft", "energy_above_hull_meV_per_atom": 32, "band_gap_eV": 0.89, "band_gap_with_spin_orbit_eV": 0.39, "magnetic_order": "none"}, "notes_on_the_results": {"notes": ["With 2% less and more volume (steps of 0.02 in ln V), and the shape and atoms relaxed, the pressure changes by +1.11 and −0.99 GPa, which is a bulk modulus of 52.6 GPa. Each 1% of volume changes a by 0.28%, b by 0.31% and c by 0.40%, and the angles too.", "The r²SCAN+rVV10 gap changes by −29 meV when squeezed and by +26 meV when stretched, so dE/d ln V is 1.38 eV and dE/dP is −26.2 meV per GPa.", "The least direct gap changes by −14 meV when squeezed and by +10 meV when stretched, so its dE/d ln V is 0.61 eV and its dE/dP is −11.7 meV per GPa.", "A slope of under 1 eV in the volume is within the method's error, so even its sign is unsure.", "Spin–orbit coupling more than halves the gap in r²SCAN+rVV10, so these values, which leave it out, may be far off.", "The remaining notes are on the crystal's structure and ground state.", "The crystal lies 32 meV per atom above another structure of this formula, a measured one (COD 9003474) in space group Pnma."]}, "run_times": {"this_property": ["r²SCAN+rVV10 relaxation in a fixed cell, 7 runs (15 atoms, 108 k-points): from 11 s (1 step) to 34 s (6 steps) on 16 vCPUs (AMD EPYC), summing to 2.6 min.", "r²SCAN+rVV10 single point with band energies, 3 runs (15 atoms, bands at 37 k-points): from 8 s (81 k-points) to 9 s (24 k-points) on 16 vCPUs (AMD EPYC), summing to 25 s.", "Together these used 48 vCPU-minutes."]}}